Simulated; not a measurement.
{"formula": "Ba6In2OF", "space_group": "Fm-3m", "property": "electric field gradients and quadrupole couplings", "method": {"name": "r²SCAN+rVV10", "program": "dft", "known_error": "In our tests on 74 crystals, 83 quadrupole couplings of various elements lay typically 10% from the measured ones, and within 25% four times in five, though small ones can be far off."}, "notes": ["The gradients are for atoms at rest. Vzz is the tensor's principal value of largest size. A coupling is the size of eQVzz/h, for the isotope's tabulated quadrupole moment Q (Stone, IAEA, INDC(NDS)-0833, 2021).", "Spin–orbit coupling is left out, which can move the gradients at and beside In. In our tests it moved some heavy elements' by next to nothing, and Bi's in Bi₂Se₃ by over half."], "structure": {"cell": {"a": 10.995}, "sites": [["Ba", "24e", 0.2439, 0, 0], ["In", "8c", 0.25, 0.25, 0.25], ["O", "4a", 0, 0, 0], ["F", "4b", 0.5, 0.5, 0.5]], "relaxed_in": "r²SCAN+rVV10", "starting_structure": "a calculated one from the Alexandria database"}, "values": {"sites": {"Ba": {"Vzz_1e21_V_per_m2": -1.56, "asymmetry": 0.0, "Vzz_axis": "along ⟨100⟩ (along its bonds to F and O)", "isotope": "137Ba", "quadrupole_coupling_size_MHz": 8.91, "highest_NQR_line_MHz": 4.45}, "In": {"Vzz_1e21_V_per_m2": 0.0}, "O": {"Vzz_1e21_V_per_m2": 0.0}, "F": {"Vzz_1e21_V_per_m2": 0.0}}}, "ground_state": {"method": "r²SCAN+rVV10", "program": "dft", "energy_above_hull_meV_per_atom": 10, "magnetic_order": "none"}, "notes_on_the_results": {"notes": ["Among the atoms of Ba, Vzz lies along 3 different directions."]}, "run_times": {"this_property": ["r²SCAN+rVV10 single point with electric field gradients (10 atoms, 11×11×11 k-mesh): 12 s on 16 vCPUs (AMD EPYC).", "r²SCAN+rVV10 single point with electric field gradients (10 atoms, 8×8×8 k-mesh): 26 s on 4 vCPUs (AMD EPYC).", "Together these used 4.9 vCPU-minutes."]}}